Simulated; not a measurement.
{"material": "amorphous SiO₂/largely crystalline HfO₂ with an oxide layer of 75% Li and 25% Pb", "family": "dipole layers between amorphous silica and largely crystalline hafnia", "design": {"dopant": "Li", "codopant": "Pb", "share": 25}, "added_cations_1e14_per_cm2": {"Li": 5.44, "Pb": 1.81}, "method": "Learned potentials made this structure. NEP89 quenched the two films, and PET-MAD relaxed them, and then, with every mass set to 25 u, melted the middle of the stack at 5000 K, held it at 3200 K for 4.5 ps, cooled it to 1400 K in 9 ps and then to 100 K, and relaxed it. r²SCAN at 500 eV (PAW, Γ point, dipole correction) then relaxed it for up to 12 steps, towards 0.12 eV/Å. Atoms tagged 0 stayed where the potentials put them, and those tagged 2 moved as one body. The undoped stacks' and crystalline oxides' values were calculated beforehand in the DFT code, with the same PAW files. A threshold shift is the vacuum step of a blank, which is the same stack with a layer of HfO₂, less this stack's.", "check_against_measurements": "This method missed its check: for six elements, differences between mean shifts were 0.32 V off, where 0.25 was allowed and predicting no change gives 0.44. That supports a large change's direction, and not its size. The other quantities are unchecked. No measured shift was compared for Li. No measured shift was compared for Pb.", "limits": "There is no silicon channel, gate metal or fixed charge, and the layer was put at the interface by hand. The potentials have no explicit long-range electrostatics. PET-MAD's energies favour large dipoles more than r²SCAN's do, so it probably exaggerates differences between layers. The slab's free faces can set its gap. The melt's height is fixed by an assumed volume for each oxide, which the added thickness mostly repeats.", "note": "This is one small glass. Its step scatters from glass to glass by 0.6 to 1.2 V, depending on the layer, so only the mean of many is a prediction. A state's shares are as the DFT code divides it among the atoms, and another division would give other shares.", "zero_of_the_shifts": "The blank only adds HfO₂ to HfO₂, which should shift nothing, yet its vacuum step lies 0.26 ± 0.05 V from that of the stack with no layer, for an unknown cause. So the zero of these shifts is unsure by about that much, and those from the blank were mostly more negative than the measured ones.", "threshold_shift_of_all_cells_V": {"mean": -0.996, "standard_error": 0.079, "cells": 126, "mean_from_the_stack_with_no_layer": -0.726}, "r2SCAN": {"vacuum_step_hafnia_less_silica_eV": -0.354, "slab_gap_eV": 4.314, "highest_filled_state_shares": {"O": 0.79, "Si": 0.01, "Hf": 0.02, "Li": 0.01, "Pb": 0.15}, "lowest_empty_state_shares": {"O": 0.47, "Si": 0.05, "Hf": 0.22, "Li": 0.02, "Pb": 0.25}, "threshold_shift_V": -1.348, "largest_force_left_eV_per_angstrom": 0.322, "dopants": {"Li": {"effective_coordination_number": 3.32, "oxygen_bond_angstrom": 1.951, "share_of_its_oxygens_on_Si": 0.75, "share_of_its_oxygens_on_Hf": 0.45}, "Pb": {"effective_coordination_number": 4.45, "oxygen_bond_angstrom": 2.424, "share_of_its_oxygens_on_Si": 0.45, "share_of_its_oxygens_on_Hf": 0.82}}, "Si_O_Si_bridges": 41, "oxygens_on_one_Si": 14, "O_O_bonds": 0}, "structure_from_the_learned_potentials": {"cell_angstrom": [10.5, 10.5, 28.0], "elements": "O O O O O Si Si Si Si O Si Si O O O O O O O O Si Si O O Si Si O O O O Si O O Si Si O O Si O O Si Si Si Si O Si O O O O O O Si Si O O O Si O O O O O Si O O O O O Si O O Hf O Hf Hf Hf Hf O O O O O O O O O O O Hf O O O O O O O O O O O O O O Hf Hf Hf O O O O O Hf Hf Hf O O O O O Hf Hf Hf Hf Hf Hf O Hf O Hf Hf O O O O O Hf Hf O O Hf O O O Li Li Pb O Li Li O O Li Li O O Pb", "tags": "0110100111100100111001010110001111000011111110111000011100000000001110012211112111212112212221211212122112122121212112121221222211221111212221121111111111111", "positions_angstrom": [[1.5, 6.109, 8.682], [10.169, 5.934, 12.71], [7.437, 10.14, 13.714], [9.453, 1.032, 5.355], [9.132, 8.217, 13.731], [4.208, 8.184, 6.36], [9.647, 2.476, 6.15], [8.984, 9.805, 14.08], [1.032, 0.054, 12.951], [3.439, 9.309, 10.337], [8.142, 4.866, 9.515], [3.072, 6.487, 8.549], [7.533, 4.379, 8.051], [8.254, 1.997, 11.978], [8.498, 3.562, 5.736], [2.8, 2.696, 7.674], [2.316, 1.63, 10.012], [1.666, 6.562, 15.49], [5.598, 7.084, 11.981], [9.347, 2.106, 7.713], [7.524, 4.675, 6.465], [9.107, 6.596, 13.694], [7.769, 8.031, 7.794], [6.432, 2.318, 14.242], [6.704, 9.218, 7.824], [0.169, 6.897, 9.021], [9.337, 6.142, 15.252], [3.265, 4.152, 5.59], [8.193, 6.123, 6.08], [9.105, 8.671, 5.554], [2.638, 5.261, 15.414], [2.92, 3.539, 11.774], [1.295, 9.916, 11.515], [9.301, 2.181, 10.786], [9.963, 10.041, 5.866], [0.976, 9.902, 5.347], [5.645, 8.907, 6.639], [2.952, 1.328, 8.539], [5.431, 0.407, 11.302], [3.879, 2.892, 14.255], [6.397, 5.742, 12.127], [2.038, 8.606, 10.942], [1.885, 2.331, 11.407], [3.84, 3.985, 13.081], [9.442, 5.928, 9.614], [2.338, 2.895, 6.117], [0.302, 2.757, 11.198], [3.671, 6.652, 9.993], [7.048, 5.357, 10.614], [3.351, 7.867, 7.713], [0.69, 3.065, 5.985], [9.98, 10.101, 7.489], [4.397, 5.188, 6.228], [4.778, 10.182, 10.005], [5.877, 9.148, 9.271], [5.305, 4.522, 12.55], [5.934, 4.643, 6.025], [2.359, 10.478, 5.962], [3.961, 5.355, 7.796], [3.424, 9.337, 5.54], [2.252, 0.192, 7.594], [2.692, 1.472, 5.367], [4.458, 0.77, 8.802], [8.807, 7.499, 6.687], [10.143, 7.243, 7.55], [4.354, 6.725, 5.613], [0.779, 8.066, 9.967], [7.613, 5.843, 13.27], [8.817, 3.528, 10.058], [9.003, 0.622, 8.27], [7.481, 0.161, 7.84], [2.327, 7.648, 12.198], [3.885, 4.928, 22.224], [5.035, 3.177, 22.649], [7.84, 1.332, 18.48], [5.298, 6.636, 17.326], [0.105, 6.844, 17.06], [2.771, 1.329, 18.535], [10.285, 3.186, 22.653], [1.735, 4.021, 15.927], [4.014, 6.756, 18.769], [6.681, 6.633, 18.992], [2.593, 3.184, 22.6], [4.407, 0.369, 15.597], [5.355, 4.928, 20.835], [1.517, 1.254, 16.85], [1.416, 10.195, 18.999], [5.354, 8.43, 20.833], [10.281, 10.185, 22.648], [6.695, 1.121, 12.747], [7.839, 10.184, 22.598], [7.881, 8.434, 20.641], [5.356, 1.431, 20.83], [1.678, 9.978, 14.3], [2.59, 10.181, 22.596], [3.948, 10.161, 18.545], [4.113, 8.304, 16.789], [2.634, 1.436, 20.641], [9.726, 4.635, 17.39], [2.632, 8.435, 20.636], [1.354, 8.641, 16.955], [5.032, 10.18, 22.645], [5.03, 6.678, 22.648], [7.166, 3.194, 18.968], [8.067, 8.388, 18.502], [1.22, 10.186, 21.123], [5.077, 2.19, 15.783], [7.883, 4.932, 20.643], [10.281, 6.682, 22.649], [9.453, 10.409, 15.484], [7.838, 6.687, 22.599], [6.612, 8.306, 17.03], [6.473, 3.18, 21.123], [5.406, 9.939, 17.2], [1.223, 3.187, 21.125], [6.628, 10.126, 18.962], [4.047, 5.432, 16.189], [7.885, 1.436, 20.642], [9.478, 1.864, 17.423], [7.842, 3.184, 22.6], [0.545, 3.1, 17.242], [3.882, 8.429, 22.221], [9.133, 8.433, 22.226], [8.001, 5.055, 18.541], [6.469, 6.68, 21.124], [9.136, 4.932, 22.227], [2.588, 6.685, 22.592], [3.888, 1.43, 22.224], [4.078, 2.417, 17.524], [0.006, 10.202, 17.177], [6.471, 10.181, 21.123], [0.104, 8.435, 20.836], [9.205, 6.7, 18.695], [1.504, 3.066, 18.936], [9.926, 0.137, 13.023], [6.836, 5.156, 16.864], [9.136, 1.435, 22.228], [2.719, 8.36, 18.458], [0.106, 1.439, 20.837], [2.634, 4.93, 20.639], [1.218, 6.684, 21.12], [9.402, 8.387, 16.952], [9.257, 0.834, 9.86], [0.104, 4.934, 20.834], [3.803, 6.646, 11.761], [2.812, 5.327, 18.873], [8.185, 4.187, 15.307], [9.128, 10.171, 18.67], [10.197, 4.8, 11.319], [5.349, 7.415, 10.164], [1.804, 1.5, 12.795], [6.569, 1.188, 16.89], [1.395, 6.32, 13.096], [2.494, 1.052, 15.075], [2.984, 5.233, 13.759], [1.375, 6.739, 18.749], [3.154, 8.364, 14.515]]}, "structure_after_r2SCAN": {"cell_angstrom": [10.5, 10.5, 28.0], "elements": "O O O O O Si Si Si Si O Si Si O O O O O O O O Si Si O O Si Si O O O O Si O O Si Si O O Si O O Si Si Si Si O Si O O O O O O Si Si O O O Si O O O O O Si O O O O O Si O O Hf O Hf Hf Hf Hf O O O O O O O O O O O Hf O O O O O O O O O O O O O O Hf Hf Hf O O O O O Hf Hf Hf O O O O O Hf Hf Hf Hf Hf Hf O Hf O Hf Hf O O O O O Hf Hf O O Hf O O O Li Li Pb O Li Li O O Li Li O O Pb", "tags": "0110100111100100111001010110001111000011111110111000011100000000001110012211112111212112212221211212122112122121212112121221222211221111212221121111111111111", "positions_angstrom": [[1.5, 6.109, 8.682], [10.187, 5.896, 12.405], [7.267, 10.134, 13.487], [9.453, 1.032, 5.355], [8.72, 7.959, 13.441], [4.208, 8.184, 6.36], [9.647, 2.476, 6.15], [8.75, 9.547, 13.815], [0.904, -0.171, 12.922], [3.602, 9.191, 10.451], [8.169, 4.866, 9.477], [3.072, 6.487, 8.549], [7.533, 4.379, 8.051], [8.227, 1.966, 12.026], [8.498, 3.562, 5.736], [2.8, 2.696, 7.674], [2.116, 1.364, 9.925], [1.988, 5.809, 15.202], [5.424, 6.621, 12.144], [9.347, 2.106, 7.713], [7.524, 4.675, 6.465], [9.081, 6.376, 13.45], [7.769, 8.031, 7.794], [6.789, 2.422, 14.409], [6.704, 9.218, 7.824], [0.181, 6.904, 9.022], [9.568, 5.886, 14.922], [3.265, 4.152, 5.59], [8.193, 6.123, 6.08], [9.105, 8.671, 5.554], [3.053, 4.605, 15.061], [3.043, 3.136, 11.491], [1.538, 9.644, 11.66], [9.236, 2.162, 10.807], [9.963, 10.041, 5.866], [0.976, 9.902, 5.347], [5.645, 8.907, 6.639], [2.952, 1.328, 8.539], [5.465, 0.486, 11.228], [4.443, 2.104, 13.563], [6.437, 5.427, 11.999], [2.205, 8.32, 10.972], [1.795, 2.102, 11.323], [4.158, 3.417, 12.662], [9.493, 5.866, 9.547], [2.338, 2.895, 6.117], [0.274, 2.712, 11.138], [3.508, 6.734, 10.054], [7.048, 5.467, 10.454], [3.351, 7.867, 7.713], [0.69, 3.065, 5.985], [9.98, 10.101, 7.489], [4.397, 5.188, 6.228], [4.813, 10.181, 10.0], [5.902, 9.144, 9.27], [5.612, 3.939, 12.09], [5.934, 4.643, 6.025], [2.359, 10.478, 5.962], [3.961, 5.355, 7.796], [3.424, 9.337, 5.54], [2.252, 0.192, 7.594], [2.692, 1.472, 5.367], [4.458, 0.77, 8.802], [8.807, 7.499, 6.687], [10.143, 7.243, 7.55], [4.354, 6.725, 5.613], [0.828, 8.023, 9.996], [7.676, 5.446, 13.097], [8.744, 3.513, 10.095], [9.003, 0.622, 8.27], [7.481, 0.161, 7.84], [2.34, 7.332, 12.249], [4.241, 4.362, 21.759], [5.391, 2.611, 22.184], [8.227, 0.813, 18.03], [5.751, 6.087, 16.853], [0.448, 6.242, 16.675], [3.103, 0.746, 18.128], [10.641, 2.62, 22.188], [2.28, 3.218, 15.404], [4.423, 6.214, 18.264], [7.05, 6.054, 18.514], [2.949, 2.618, 22.134], [4.631, 0.075, 15.385], [5.712, 4.362, 20.37], [1.873, 0.776, 16.482], [1.776, 9.59, 18.517], [5.711, 7.864, 20.367], [10.638, 9.62, 22.183], [6.54, 1.276, 12.768], [8.196, 9.618, 22.133], [8.238, 7.868, 20.176], [5.712, 0.865, 20.365], [1.408, 9.872, 14.372], [2.946, 9.615, 22.13], [4.338, 9.611, 18.097], [4.564, 7.748, 16.299], [2.99, 0.87, 20.175], [10.206, 4.202, 16.943], [2.989, 7.869, 20.171], [1.88, 8.164, 16.371], [5.388, 9.614, 22.18], [5.386, 6.112, 22.182], [7.546, 2.664, 18.515], [8.489, 7.912, 18.044], [1.577, 9.62, 20.657], [5.336, 1.892, 15.738], [8.24, 4.366, 20.178], [10.637, 6.117, 22.184], [9.248, 9.959, 15.271], [8.194, 6.121, 22.133], [7.052, 7.786, 16.568], [6.83, 2.614, 20.658], [5.792, 9.418, 16.757], [1.58, 2.621, 20.659], [7.024, 9.568, 18.49], [4.466, 4.684, 15.846], [8.241, 0.87, 20.177], [9.803, 1.471, 16.946], [8.198, 2.618, 22.135], [0.919, 2.588, 16.826], [4.239, 7.863, 21.756], [9.489, 7.867, 21.761], [8.387, 4.51, 18.076], [6.826, 6.114, 20.659], [9.492, 4.367, 21.762], [2.945, 6.119, 22.126], [4.244, 0.864, 21.759], [4.405, 2.104, 17.452], [0.377, 9.702, 16.55], [6.828, 9.616, 20.658], [0.461, 7.869, 20.371], [9.559, 6.184, 18.269], [1.813, 2.517, 18.523], [9.805, -0.2, 12.786], [7.273, 4.585, 16.388], [9.493, 0.869, 21.762], [3.122, 7.806, 17.998], [0.462, 0.873, 20.371], [2.99, 4.364, 20.173], [1.575, 6.118, 20.655], [9.917, 7.889, 16.566], [9.214, 0.831, 9.862], [0.46, 4.368, 20.369], [3.666, 6.143, 11.845], [3.328, 4.718, 18.429], [8.673, 3.635, 14.789], [9.536, 9.703, 18.146], [10.35, 4.738, 11.071], [5.159, 7.531, 10.507], [1.608, 1.338, 12.747], [6.797, 0.759, 16.578], [1.33, 6.118, 13.234], [2.644, 1.073, 14.596], [3.425, 4.65, 13.441], [1.767, 6.228, 18.292], [3.221, 8.344, 14.418]]}, "run_times": ["melt and quench of 2 cells with the learned potential PET-MAD, 64 runs (157 atoms): 3,296 to 5,521 s each on 4 vCPUs (AMD EPYC, Intel Xeon).", "r²SCAN relaxation, 126 runs (157 atoms): 100 to 691 s each on 16 vCPUs (AMD EPYC, Intel Xeon).", "HSE06 single point, 4 runs (157 atoms): 333 to 671 s each on 16 vCPUs (AMD EPYC, Intel Xeon)."]}